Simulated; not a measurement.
{"formula": "AuAlS2", "space_group": "C2/c", "property": "spin–orbit splittings at the band edges", "method": {"name": "r²SCAN with spin–orbit coupling", "program": "dft", "known_error": "In our tests on 11 semiconductors with no atom heavier than tellurium, r²SCAN's split-off energies were typically 5% under the measured ones (in Carrier and Wei, arXiv:cond-mat/0403409), while its gaps are usually too narrow, and its spin splittings have had only one test against measurement (Sakano et al., arXiv:1205.3005)."}, "notes": ["The bands, and so the gap, were made self-consistent with spin–orbit coupling, with no atom moved.", "The crystal has an inversion, which with time reversal keeps every level twofold, so no band's spins are split.", "Coordinates of k are in the reciprocal axes of the conventional cell.", "The remaining notes are on the crystal's structure and ground state.", "The gap in r²SCAN+rVV10 is typically 20 to 30% too narrow, by our tests.", "With spin–orbit coupling a gap in r²SCAN+rVV10 is usually too narrow, so it needn't be nearer the real one than the gap without."], "values": {"r²SCAN_gap_without_the_coupling_eV": 2.99, "r²SCAN_gap_with_the_coupling_eV": 2.87, "valence_top_at": "near k = (0.53, 0.01, 0.09)", "conduction_bottom_at": "near k = (0.33, 1, −0.23)", "valence_spin_splitting_meV": 0, "valence_spin_splitting_coefficient_α_eV_Å": 0, "conduction_spin_splitting_meV": 0, "conduction_spin_splitting_coefficient_α_eV_Å": 0}, "structure": {"cell": {"a": 7.744, "b": 10.237, "c": 5.894, "beta": 120.46}, "sites": [["Au", "4e", 0, 0.0834, 0.25], ["Al", "4e", 0, 0.4859, 0.25], ["S", "8f", 0.1714, 0.3758, 0.6325]], "relaxed_in": "r²SCAN+rVV10", "starting_structure": "a calculated one from the Alexandria database"}, "ground_state": {"method": "r²SCAN+rVV10", "program": "dft", "energy_above_hull_meV_per_atom": 159, "magnetic_order": "none"}, "notes_on_the_results": {"notes": ["Without the coupling, neither edge is a threefold level that lies clear of the other bands, so no split-off energy is given.", "The remaining notes are on the crystal's structure and ground state.", "The crystal's relaxation began in space group P-1 with 8 atoms in the primitive cell, and ended within 0.03 Å of the higher symmetry of space group C2/c.", "The crystal lies 159 meV per atom above another structure of this formula, one from OQMD in space group R-3m."]}, "run_times": {"this_property": ["r²SCAN single point (8 atoms, 48 k-points): 7 s on 4 vCPUs (Intel Xeon).", "r²SCAN single point (8 atoms, 210 k-points): 23 s on 16 vCPUs (Intel Xeon).", "r²SCAN single point with band energies (8 atoms, 48 k-points, bands at 198 k-points): 10 s on 16 vCPUs (AMD EPYC).", "r²SCAN single point with band energies, 3 runs (8 atoms, 48 k-points): from 12 s (bands at 15 k-points) to 20 s (bands at 68 k-points) on 4 vCPUs, summing to 50 s.", "r²SCAN+SOC single point with band energies (8 atoms, 48 k-points, with a search for the band edges over many further k-points): 11 s on 16 vCPUs (Intel Xeon).", "Together these used 16 vCPU-minutes."]}}